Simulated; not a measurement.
{"formula": "Cd4PoSe3", "space_group": "Pmm2", "property": "relaxed structure and formation energy", "method": {"name": "r²SCAN+rVV10", "program": "our DFT code", "known_error": "On compounds with a large volume per atom in our tests, it missed measured formation enthalpies by 0.06 eV per atom and volumes by 1.7% on average."}, "notes": ["A learned potential took the relaxation's first steps, and DFT finished it. No distortion of lower symmetry was looked for, except any that an order of spins or orbitals brings, so the crystal may be unstable against one.", "The hull is built from a list of measured and predicted phases of these elements, in the same method. Most of those were relaxed by a learned potential and then loosely by DFT, which in a few left the potential's cell as it was.", "Without spin–orbit coupling, which lowers free atoms of Tl, Pb, Bi and Po, the cohesive energy is too high.", "The density takes Po's mass number as 209.", "A label such as Cd1 counts that element's sites, in the structure's order.", "Our list of phases has no other structure of this formula, so none was compared.", "Nearly all the compounds of Po from which the hull is built are copies of like elements' compounds, so a missing competing phase is likelier than usual.", "Polonium has no stable isotope, so this crystal is radioactive.", "Without spin–orbit coupling, the gap in r²SCAN+rVV10 of a compound of Pb, Bi or Po can be far wider than the real one, as it is in PbTe and Bi₂Te₃.", "With spin–orbit coupling a gap in r²SCAN+rVV10 is usually too narrow, so it needn't be nearer the real one than the gap without."], "caution": "Some of these results are doubtful; see the notes after them.", "structure": {"cell": {"a": 4.418, "b": 8.854, "c": 6.231}, "sites": [["Cd", "1a", 0, 0, 0], ["Cd", "1b", 0, 0.5, 0.0537], ["Cd", "2h", 0.5, 0.2671, 0.5541], ["Po", "1c", 0.5, 0, 0.2926], ["Se", "1d", 0.5, 0.5, 0.2895], ["Se", "2g", 0, 0.2619, 0.7917]], "relaxed_in": "r²SCAN+rVV10", "before_relaxation": {"source": "a guess, made by putting other elements into another crystal's structure, with its cell estimated from like compounds, by learned potentials and a fit to DFT's volumes", "space_group": "Pmm2", "cell": {"a": 4.446, "b": 8.913, "c": 6.247}, "sites": [["Cd", "1a", 0, 0, 0], ["Cd", "1b", 0, 0.5, 0.0466], ["Cd", "2h", 0.5, 0.2664, 0.5484], ["Po", "1c", 0.5, 0, 0.2885], ["Se", "1d", 0.5, 0.5, 0.2844], ["Se", "2g", 0, 0.2611, 0.7869]]}}, "values": {"formation_energy_eV_per_atom": -0.603, "energy_above_hull_meV_per_atom": 17, "cohesive_energy_eV_per_atom": 2.59, "band_gap_eV": 0.24, "gap_is_direct": true, "least_direct_gap_eV": 0.24, "density_g_per_cm3": 6.1, "volume_Å3_per_atom": 30.47, "magnetic_order": "none", "formation_energy_with_spin_orbit_eV_per_atom": -0.578, "band_gap_with_spin_orbit_eV": 0.0, "states_at_fermi_level_with_spin_orbit_per_eV_per_atom": 0.007, "dimensions_of_bonding": 3, "is_polar": true, "nearest_neighbours_Å": {"Cd–Se": 2.64, "Cd–Po": 2.86}, "neighbours": {"Cd1": "2 Se at 2.66 Å and 2 Po at 2.86 Å", "Cd2": "4 Se (2 at 2.65 and 2 at 2.67 Å) [CdSe₄ tetrahedron, angles 104 to 113°]", "Cd3": "3 Se (1 at 2.64 and 2 at 2.66 Å) and 1 Po at 2.87 Å [CdSe₃, with angles of 111 and 112°]", "Po": "4 Cd (2 at 2.86 and 2 at 2.87 Å) [tetrahedron, angles 101 to 111°]", "Se1": "4 Cd (2 at 2.64 and 2 at 2.65 Å)", "Se2": "4 Cd (3 at 2.66 and 1 at 2.67 Å)"}, "lowest_mixture_of_other_formulas": [{"formula": "CdSe", "space_group": "P6_3mc", "share_of_atoms": 0.75, "formation_energy_eV_per_atom": -0.726, "structure_is_from": "the Materials Project"}, {"formula": "CdPo", "space_group": "F-43m", "share_of_atoms": 0.25, "formation_energy_eV_per_atom": -0.304}], "energy_above_that_mixture_meV_per_atom": 17}, "notes_on_the_results": {"notes": ["The values with spin–orbit coupling rest on a further run, with no atom moved. All the others leave it out. In our tests on six compounds, our DFT code and VASP differed by 0.01 eV per atom on average in the coupling's effect on the formation energy. The states at the Fermi level that it has with the coupling are averaged over about 0.1 eV, and the mesh of k-points doesn't resolve so few.", "With a gap as narrow as this crystal's, r²SCAN+rVV10 can put the wrong valley lowest, as it does in Ge.", "Through its 2 Se, Cd1 shares corners with 6 Cd (Cd–Se–Cd 107 to 113°). Through its 4 Se, Cd2 shares corners with 12 Cd (Cd–Se–Cd 109 to 113°). Through its 3 Se, Cd3 shares corners with 9 Cd (Cd–Se–Cd 103 to 112°). That count leaves out Po.", "The formation energy is relative to hcp Cd, simple cubic Po and trigonal Se.", "The relaxed crystal is itself among the listed phases, one built by analogy with a form of Cd₄TeSe₃.", "No moments survive from a start with parallel spins.", "The band gap is direct, at Γ. The valence bands are as high at the zone-boundary point k = (0, 0.5, 0), to within 0.01 eV. Here k is in the reciprocal axes of the conventional cell.", "With spin–orbit coupling any gap is at most 0.05 eV."]}, "run_times": {"relaxation_and_ground_state": ["The learned potential PET-MAD, first guess at the structure, which DFT may not use (8 atoms): 17 s on 4 vCPUs (AMD EPYC).", "Our DFT code, r²SCAN+rVV10 single point, 6 runs (8 atoms): from 19 s (48 k-points, light settings) to 94 s (192 k-points) on 4 vCPUs (Intel Xeon), summing to 5.9 min.", "Our DFT code, r²SCAN+rVV10 relaxation (8 atoms, 80 k-points, 8 steps): 98 s on 16 vCPUs (Intel Xeon).", "Our DFT code, r²SCAN+rVV10 single point with band energies (8 atoms, 96 k-points, bands at 127 k-points): 27 s on 16 vCPUs (Intel Xeon).", "Our DFT code, r²SCAN+rVV10 single point with band energies (8 atoms, 96 k-points, bands at 16 k-points): 49 s on 4 vCPUs (Intel Xeon).", "Our DFT code, r²SCAN+rVV10+SOC single point with band energies (8 atoms, 48 k-points, bands at 13 k-points): 60 s on 16 vCPUs (Intel Xeon).", "Our DFT code, r²SCAN+rVV10+SOC single point with density of states (8 atoms, 108 k-points, 864-point k-mesh for the density of states): 4.1 min on 16 vCPUs (Intel Xeon).", "Together these used 2.4 vCPU-hours."]}}